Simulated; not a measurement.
{"material": "amorphous SiO₂/largely crystalline HfO₂ with an oxide layer of 75% Pb and 25% Th", "family": "dipole layers between amorphous silica and largely crystalline hafnia", "design": {"dopant": "Pb", "codopant": "Th", "share": 25}, "added_cations_1e14_per_cm2": {"Pb": 5.44, "Th": 1.81}, "method": "Learned potentials made this structure. NEP89 quenched the two films, and PET-MAD relaxed them, and then, with every mass set to 25 u, melted the middle of the stack at 5000 K, held it at 3200 K for 4.5 ps, cooled it to 1400 K in 9 ps and then to 100 K, and relaxed it. r²SCAN in our DFT code at 500 eV (PAW, Γ point, dipole correction) then relaxed it for up to 12 steps, towards 0.12 eV/Å. Atoms tagged 0 stayed where the potentials put them, and those tagged 2 moved as one body. The undoped stacks' and crystalline oxides' values were calculated beforehand in our DFT code, with the same PAW files. A threshold shift is the vacuum step of a blank, which is the same stack with a layer of HfO₂, less this stack's.", "check_against_measurements": {"summary": "This method missed its check against measured shifts twice. At first, against the stack with no layer, only three of La, Al, Y, Mg and Sc had the right sign, where four were asked. The blank was brought in after that, and Ti, Ta, Sr and three lanthanides were tried, the last with Y standing in for them in the melt. Differences between layers were then 0.32 V off (root mean square), where 0.25 was allowed and predicting no change gives 0.44. Against the blank, ten of the 11 shifts were too negative, and two of the three measured as positive weren't reproduced. The most negative shift was about twice the largest reported for it, and for the four new elements with negative measured shifts, differences were no better than predicting none. So the check supports a large change's direction, and not its size. Most measured doses are unknown, and two values are inferred from abstracts. The other elements, and the gap, thickness and energy, are unchecked.", "properties": {"threshold shift": {"bar": "missed, with differences between layers 0.32 V off, where 0.25 was allowed and predicting no change gives 0.44, and two of three measured positive shifts not reproduced", "least_change_taken_as_resolved": "0.75 V"}}}, "limits": "There is no silicon channel, gate metal or fixed charge, and the layer was put at the interface by hand. The potentials have no explicit long-range electrostatics. PET-MAD's energies favour large dipoles more than r²SCAN's do, so it probably exaggerates differences between layers. The slab's free faces can set its gap. The melt's height is fixed by an assumed volume for each oxide, which the added thickness mostly repeats.", "zero_of_the_shifts": "The blank only adds HfO₂ to HfO₂, which should shift nothing, yet its vacuum step lies 0.26 ± 0.05 V from that of the stack with no layer, for an unknown cause. So the zero of these shifts is unsure by about that much, and those from the blank were mostly more negative than the measured ones.", "cells": 128, "threshold_shift_V": {"mean": -0.705, "standard_error": 0.078}, "added_thickness_angstrom": {"mean": 3.137, "standard_error": 0.024}, "slab_gap_r2SCAN_plus_HSE06_opening_eV": {"mean": 4.058, "standard_error": 0.051}, "energy_per_cation_from_crystalline_oxide_eV": {"mean": -0.159, "standard_error": 0.031}, "single_cells_shifts_V": [0.3, -0.3, 1.18, -0.17, -2.0, 1.01, -0.44, -2.41, -1.45, -1.55, -1.3, -0.37, -0.73, -0.96, -1.03, -0.6, -0.65, -1.92, -1.37, -0.01, -0.66, 0.84, -0.64, 0.42, -1.28, 0.21, 0.3, -1.23, -0.25, -0.93, -1.28, -0.47, -1.21, 0.48, 0.9, -1.86, -1.43, 0.71, 0.12, -0.39, -0.92, 0.78, -0.58, -1.22, -1.77, 0.19, 0.53, 0.35, -0.48, 0.34, -1.1, -0.33, -1.16, 0.36, -0.03, -1.7, -2.84, -0.8, -0.71, -3.18, -1.39, 0.76, -2.06, -1.33, -0.9, -1.69, -0.63, -1.21, -0.72, -0.87, 0.21, 0.27, -1.44, 0.6, -1.42, -0.06, -0.09, -1.07, -2.43, -0.2, -1.59, -2.51, -0.76, 0.37, -0.51, -0.49, -2.83, -1.42, -0.4, -0.59, 0.64, -1.05, -0.97, 0.38, -0.0, 0.24, -0.5, -1.8, -1.51, -1.98, -0.58, 0.11, -0.88, -0.49, -0.09, -1.26, -1.28, -1.3, -0.29, 0.19, -0.71, -0.82, -0.74, -0.24, -0.03, 0.43, -0.87, -1.25, -1.27, -1.32, -1.31, -0.97, 0.32, -2.45, -1.4, -1.29, -0.02, -0.76], "report": "Means over 128 cells, each ± its standard error. Learned potentials melted, quenched and relaxed them, and r²SCAN relaxed their middles further.\nThreshold shift from the blank: −0.70 ± 0.08 V. Single cells scatter by 0.89 V, with quartiles of −1.29, −0.72 and −0.03 V.\nThat is a dipole of −0.26 ± 0.03 D for each added cation, counted positive where the hafnia's side is positive.\nFrom the stack with no layer, the shift would be −0.44 ± 0.08 V. The check against measurements didn't settle which zero is better.\nFormal ionic charges on the same atoms, with no electronic screening, would give −3.17 ± 0.45 V from the blank.\nIn 4 of the cells, HSE06 at fixed atoms moves the shift by +0.02 ± 0.03 V. That isn't included.\nNo measured shift was compared for Pb.\nNo measured shift was compared for Th.\nPb: effective coordination number 3.4, with Pb–O bonds of 2.34 Å. Of its oxygens, 47% also bind Si and 56% Hf. Its depths have a standard deviation of 2.1 Å.\nTh: effective coordination number 5.9, with Th–O bonds of 2.34 Å. Of its oxygens, 29% also bind Si and 70% Hf. Its depths have a standard deviation of 2.0 Å.\nAgainst the stack with no layer, Si–O–Si bridges change by −1.3 ± 0.2 a cell, and oxygens on just one Si by +2.6 ± 0.4. Against the blank, whose HfO₂ itself opens about two bridges, they change by +0.8 ± 0.2 and −1.5 ± 0.4.\nThickness added to the stack with no layer: +3.14 ± 0.02 Å. The melt was held 3.13 Å taller, by an assumed 43.1 Å³ for each added cation with its oxygen, so this thickness mostly repeats an input.\nGap of the whole slab: 4.06 ± 0.05 eV, against 5.09 in the blank. It is r²SCAN's mean of 3.30 eV, plus the 0.76 eV that HSE06 adds in 4 of the cells.\nIn r²SCAN the highest filled state lies 81% on O, 14% on Pb, with 19% in the two unmelted outer layers. In r²SCAN the lowest empty state lies 47% on Pb, 40% on O, 8% on Hf, with 9% in the two unmelted outer layers. A state's shares are as our DFT code divides it among the atoms, and another division would give other shares.\nEnergy to take in a cation from PbO (space group 129, relaxed in r²SCAN in VASP) and ThO₂ (space group 225, relaxed in r²SCAN in VASP): −0.16 ± 0.03 eV. It includes what the fast quench leaves in the glass.\nr²SCAN's root mean square force on the melted atoms was 0.23 eV/Å before it relaxed them. The largest force left in a cell has a median of 0.11 eV/Å, and is at most 2.38.", "run_times": ["melt and quench of 2 cells with the learned potential PET-MAD, 64 runs (162 atoms): 2,107 to 6,017 s each on 4 vCPUs (AMD EPYC, Intel Xeon).", "r²SCAN relaxation in our DFT code, 128 runs (162 atoms): 150 to 1,161 s each on 16 vCPUs (AMD EPYC, Intel Xeon).", "HSE06 single point in our DFT code, 4 runs (162 atoms): 513 to 1,019 s each on 16 vCPUs (AMD EPYC, Intel Xeon)."]}